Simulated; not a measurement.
{"material": "amorphous SiO₂/largely crystalline HfO₂ with an oxide layer of 50% Sc and 50% Tc", "family": "dipole layers between amorphous silica and largely crystalline hafnia", "design": {"dopant": "Sc", "codopant": "Tc", "share": 50}, "added_cations_1e14_per_cm2": {"Sc": 3.63, "Tc": 3.63}, "method": "Learned potentials made this structure. NEP89 quenched the two films, and PET-MAD relaxed them, and then, with every mass set to 25 u, melted the middle of the stack at 5000 K, held it at 3200 K for 4.5 ps, cooled it to 1400 K in 9 ps and then to 100 K, and relaxed it. r²SCAN at 500 eV (PAW, Γ point, dipole correction) then relaxed it for up to 12 steps, towards 0.12 eV/Å. Atoms tagged 0 stayed where the potentials put them, and those tagged 2 moved as one body. The undoped stacks' and crystalline oxides' values were calculated beforehand in the DFT code, with the same PAW files. A threshold shift is the vacuum step of a blank, which is the same stack with a layer of HfO₂, less this stack's. In trials with Tc alone, no chain of bonds joined the silica to the hafnia in 8 of 11 cells. The shift of such a cell is that of two separate faces with the oxide between them, and not of a bonded gate stack.", "check_against_measurements": "This method missed its check: for six elements, differences between mean shifts were 0.32 V off, where 0.25 was allowed and predicting no change gives 0.44. That supports a large change's direction, and not its size. The other quantities are unchecked. Measured with Sc alone, in other stacks: −0.05 V for a whole film of its oxide, with fixed charge taken out (Adachi et al., ECS Transactions 11(4), 157, 2007). No measured shift was compared for Tc.", "limits": "There is no silicon channel, gate metal or fixed charge, and the layer was put at the interface by hand. The potentials have no explicit long-range electrostatics. PET-MAD's energies favour large dipoles more than r²SCAN's do, so it probably exaggerates differences between layers. The slab's free faces can set its gap. The melt's height is fixed by an assumed volume for each oxide, which the added thickness mostly repeats.", "note": "This is one small glass. Its step scatters from glass to glass by 0.6 to 1.2 V, depending on the layer, so only the mean of many is a prediction. A state's shares are as the DFT code divides it among the atoms, and another division would give other shares.", "zero_of_the_shifts": "The blank only adds HfO₂ to HfO₂, which should shift nothing, yet its vacuum step lies 0.26 ± 0.05 V from that of the stack with no layer, for an unknown cause. So the zero of these shifts is unsure by about that much, and those from the blank were mostly more negative than the measured ones. This layer's mean shift is negative from the blank and positive from the stack with no layer, so the calculation doesn't show which way it moves a threshold.", "threshold_shift_of_all_cells_V": {"mean": -0.241, "standard_error": 0.084, "cells": 105, "mean_from_the_stack_with_no_layer": 0.039}, "r2SCAN": {"vacuum_step_hafnia_less_silica_eV": -1.613, "slab_gap_eV": 1.349, "highest_filled_state_shares": {"O": 0.95, "Si": 0.0, "Hf": 0.04, "Tc": 0.0, "Sc": 0.01}, "lowest_empty_state_shares": {"O": 0.48, "Si": 0.0, "Hf": 0.03, "Tc": 0.49, "Sc": 0.01}, "threshold_shift_V": 0.224, "largest_force_left_eV_per_angstrom": 0.092, "dopants": {"Sc": {"effective_coordination_number": 5.03, "oxygen_bond_angstrom": 2.084, "share_of_its_oxygens_on_Si": 0.13, "share_of_its_oxygens_on_Hf": 0.4}, "Tc": {"effective_coordination_number": 3.92, "oxygen_bond_angstrom": 1.722, "share_of_its_oxygens_on_Si": 0.0, "share_of_its_oxygens_on_Hf": 0.29}}, "Si_O_Si_bridges": 47, "oxygens_on_one_Si": 2, "O_O_bonds": 0}, "structure_from_the_learned_potentials": {"cell_angstrom": [10.5, 10.5, 30.0], "elements": "O O O Si O O Si Si O O O O O O Si O O Si Si O O O Si O O Si Si Si Si O O O Si Si O O O O O O O O O Si O Si O O O O O O Si Si Si O Si O Si O Si O O Si O Si Si O O O O O O O Hf O O O Hf O O O Hf O O O O Hf Hf Hf O Hf Hf Hf O Hf Hf O Hf O Hf Hf O O O Hf Hf O O O O O Hf O O O Hf O O O Hf Hf O Hf O Hf Hf O O O O O O O O O Hf O O O O O O O O O Tc Sc O Sc Tc O O O O O Tc O O Sc O O Tc O O Sc O O O O O O", "tags": "0010101110110011100001100000111101010111100011001100110001111111000011002121222112111212221121211121112122122111121222122221211111122211222212121111111111111111111111111111", "positions_angstrom": [[1.993, 1.491, 8.602], [4.124, 2.274, 7.205], [8.547, 8.634, 19.072], [9.264, 4.665, 5.681], [8.681, 9.185, 10.075], [5.684, 2.677, 5.174], [4.633, 9.821, 9.245], [3.691, 3.799, 10.997], [7.921, 1.106, 9.8], [8.797, 4.752, 7.235], [7.963, 8.218, 12.776], [0.933, 5.756, 9.446], [2.145, 7.383, 7.665], [10.11, 0.345, 8.357], [6.345, 5.206, 10.391], [1.024, 6.835, 11.864], [3.531, 3.526, 9.418], [0.971, 0.713, 7.594], [4.201, 2.12, 5.599], [4.209, 0.537, 5.237], [8.827, 8.846, 5.69], [3.608, 2.433, 11.851], [8.641, 10.404, 8.978], [0.707, 1.694, 6.312], [6.186, 9.282, 5.67], [2.077, 8.446, 6.432], [9.853, 7.606, 6.0], [4.667, 9.713, 6.058], [4.488, 1.093, 11.616], [4.538, 8.017, 12.216], [7.764, 5.128, 11.17], [6.599, 4.595, 8.891], [0.854, 7.152, 8.63], [8.898, 3.979, 10.992], [7.365, 2.613, 7.304], [5.161, 4.446, 11.185], [4.688, 10.034, 7.646], [4.127, 0.615, 10.08], [2.721, 8.581, 14.207], [0.794, 8.334, 9.735], [2.271, 9.227, 11.709], [10.065, 7.369, 7.626], [2.804, 2.816, 5.026], [7.881, 3.848, 8.222], [5.947, 9.354, 10.176], [7.612, 1.384, 11.377], [1.689, 9.894, 7.037], [1.978, 3.761, 7.303], [10.352, 4.47, 11.468], [5.911, 6.736, 10.278], [3.549, 8.567, 5.757], [7.71, 10.076, 7.694], [3.41, 9.059, 12.854], [1.076, 5.439, 11.051], [2.926, 2.761, 8.172], [8.186, 3.61, 5.008], [1.425, 3.113, 5.918], [3.876, 8.402, 9.621], [8.674, 9.2, 11.722], [8.214, 0.176, 12.248], [5.086, 8.024, 10.695], [8.411, 2.705, 11.85], [6.04, 1.551, 11.658], [0.978, 8.377, 11.341], [9.304, 6.249, 5.264], [7.235, 2.443, 5.682], [7.643, 9.903, 6.083], [7.726, 0.898, 5.391], [8.924, 3.54, 9.426], [2.486, 4.765, 11.436], [0.268, 4.088, 5.347], [0.856, 7.983, 5.449], [8.385, 4.844, 24.94], [9.521, 8.39, 21.301], [1.841, 3.091, 24.564], [1.114, 10.114, 19.407], [8.383, 1.344, 24.936], [0.369, 10.092, 23.179], [9.756, 8.341, 23.465], [4.204, 1.122, 20.966], [2.334, 6.504, 16.098], [0.367, 3.093, 23.177], [5.487, 8.225, 19.826], [1.488, 3.033, 19.287], [7.794, 8.307, 16.421], [3.092, 10.099, 22.981], [6.794, 3.461, 19.07], [1.842, 10.092, 24.566], [1.842, 6.59, 24.56], [7.092, 6.591, 24.568], [6.989, 1.462, 20.862], [2.85, 3.025, 20.831], [4.508, 8.344, 23.462], [2.645, 10.083, 20.903], [3.136, 8.344, 24.932], [8.147, 10.066, 20.723], [8.16, 6.71, 20.795], [6.918, 8.399, 21.218], [7.088, 3.091, 24.565], [1.518, 4.104, 14.932], [8.16, 3.19, 20.87], [0.322, 4.779, 19.637], [0.693, 1.343, 24.992], [0.396, 4.854, 17.401], [3.136, 4.841, 24.93], [9.755, 1.342, 23.465], [0.179, 1.445, 19.598], [5.944, 8.346, 24.992], [5.618, 3.091, 23.174], [4.2, 8.39, 21.348], [1.662, 1.352, 21.158], [8.963, 0.485, 19.005], [5.642, 1.634, 19.39], [3.094, 6.593, 22.976], [4.166, 0.027, 12.799], [5.62, 6.594, 23.178], [4.503, 1.341, 23.465], [0.695, 4.845, 24.99], [6.995, 4.895, 21.156], [8.343, 10.092, 22.981], [7.091, 10.092, 24.564], [9.754, 4.842, 23.465], [8.386, 8.342, 24.938], [5.479, 4.97, 19.818], [0.695, 8.339, 24.991], [2.778, 6.574, 20.886], [0.237, 8.214, 19.473], [6.25, 10.03, 19.179], [4.206, 6.565, 19.431], [0.25, 8.139, 17.451], [9.533, 4.862, 21.326], [8.342, 6.592, 22.982], [0.37, 6.591, 23.17], [5.944, 4.842, 24.989], [3.129, 4.062, 17.134], [9.507, 1.324, 21.319], [4.507, 4.842, 23.46], [5.942, 1.341, 24.991], [3.089, 3.088, 22.977], [3.134, 1.344, 24.94], [4.244, 4.874, 21.393], [8.34, 3.096, 22.98], [1.676, 8.305, 21.093], [5.622, 10.093, 23.172], [10.26, 9.105, 12.097], [9.895, 7.22, 15.211], [7.414, 3.33, 17.094], [1.198, 8.151, 15.529], [10.305, 1.977, 14.26], [9.08, 6.991, 17.178], [3.774, 10.032, 17.39], [1.753, 4.77, 21.118], [4.355, 3.244, 19.463], [9.456, 3.186, 19.349], [0.079, 9.867, 14.946], [0.321, 1.305, 16.988], [1.85, 4.857, 16.392], [6.853, 1.541, 17.654], [6.136, 3.598, 16.051], [7.76, 9.995, 17.669], [7.973, 4.969, 17.36], [4.065, 1.189, 17.755], [9.985, 0.947, 15.529], [3.667, 9.29, 19.024], [6.665, 6.634, 19.336], [8.656, 8.624, 14.619], [2.314, 9.822, 16.56], [8.338, 0.24, 15.675], [9.464, 6.352, 19.251], [8.746, 2.72, 16.21], [1.441, 6.532, 19.35], [5.075, 9.381, 16.533]]}, "structure_after_r2SCAN": {"cell_angstrom": [10.5, 10.5, 30.0], "elements": "O O O Si O O Si Si O O O O O O Si O O Si Si O O O Si O O Si Si Si Si O O O Si Si O O O O O O O O O Si O Si O O O O O O Si Si Si O Si O Si O Si O O Si O Si Si O O O O O O O Hf O O O Hf O O O Hf O O O O Hf Hf Hf O Hf Hf Hf O Hf Hf O Hf O Hf Hf O O O Hf Hf O O O O O Hf O O O Hf O O O Hf Hf O Hf O Hf Hf O O O O O O O O O Hf O O O O O O O O O Tc Sc O Sc Tc O O O O O Tc O O Sc O O Tc O O Sc O O O O O O", "tags": "0010101110110011100001100000111101010111100011001100110001111111000011002121222112111212221121211121112122122111121222122221211111122211222212121111111111111111111111111111", "positions_angstrom": [[1.993, 1.491, 8.602], [4.124, 2.274, 7.205], [9.488, 8.36, 18.769], [9.264, 4.665, 5.681], [8.782, 9.129, 10.015], [5.684, 2.677, 5.174], [4.703, 9.853, 9.223], [3.665, 3.867, 10.982], [7.995, 1.077, 9.796], [8.797, 4.752, 7.235], [8.385, 7.999, 12.648], [0.883, 5.772, 9.47], [2.145, 7.383, 7.665], [10.11, 0.345, 8.357], [6.369, 5.208, 10.372], [0.979, 6.881, 11.877], [3.515, 3.54, 9.418], [0.971, 0.713, 7.594], [4.201, 2.12, 5.599], [4.209, 0.537, 5.237], [8.827, 8.846, 5.69], [3.698, 2.495, 11.836], [8.666, 10.374, 8.953], [0.707, 1.694, 6.312], [6.186, 9.282, 5.67], [2.077, 8.446, 6.432], [9.853, 7.606, 6.0], [4.667, 9.713, 6.058], [4.588, 1.17, 11.559], [4.938, 8.055, 12.079], [7.69, 4.961, 11.261], [6.584, 4.542, 8.901], [0.854, 7.152, 8.63], [8.9, 3.909, 11.022], [7.365, 2.613, 7.304], [5.06, 4.665, 11.135], [4.688, 10.034, 7.646], [4.187, 0.638, 10.057], [3.402, 8.428, 14.154], [0.915, 8.353, 9.727], [2.492, 9.073, 11.766], [10.065, 7.369, 7.626], [2.804, 2.816, 5.026], [7.881, 3.848, 8.222], [6.102, 9.432, 10.021], [7.685, 1.321, 11.364], [1.689, 9.894, 7.037], [1.978, 3.761, 7.303], [10.304, 4.517, 11.511], [6.211, 6.78, 10.122], [3.549, 8.567, 5.757], [7.71, 10.076, 7.694], [3.788, 9.013, 12.746], [1.023, 5.47, 11.074], [2.926, 2.761, 8.172], [8.186, 3.61, 5.008], [1.425, 3.113, 5.918], [4.038, 8.387, 9.597], [8.837, 9.164, 11.646], [8.132, 0.022, 12.201], [5.36, 8.046, 10.533], [8.578, 2.573, 11.868], [6.129, 1.657, 11.58], [1.12, 8.412, 11.325], [9.304, 6.249, 5.264], [7.235, 2.443, 5.682], [7.643, 9.903, 6.083], [7.726, 0.898, 5.391], [8.918, 3.544, 9.439], [2.425, 4.775, 11.446], [0.268, 4.088, 5.347], [0.856, 7.983, 5.449], [9.375, 4.567, 24.584], [10.492, 8.111, 20.964], [2.831, 2.814, 24.208], [2.075, 9.84, 19.08], [9.372, 1.068, 24.58], [1.359, 9.816, 22.823], [10.746, 8.065, 23.11], [5.167, 0.832, 20.556], [3.133, 6.092, 15.664], [1.357, 2.817, 22.821], [6.465, 7.95, 19.456], [2.46, 2.737, 18.943], [8.615, 8.056, 16.191], [4.082, 9.822, 22.625], [7.766, 3.179, 18.698], [2.831, 9.816, 24.211], [2.832, 6.314, 24.204], [8.082, 6.315, 24.212], [7.949, 1.186, 20.477], [3.829, 2.748, 20.468], [5.497, 8.067, 23.107], [3.608, 9.804, 20.574], [4.126, 8.067, 24.577], [9.109, 9.792, 20.384], [9.114, 6.437, 20.462], [7.873, 8.133, 20.864], [8.078, 2.815, 24.209], [2.085, 3.776, 14.487], [9.121, 2.919, 20.514], [1.294, 4.499, 19.293], [1.682, 1.066, 24.637], [1.278, 4.529, 17.085], [4.126, 4.565, 24.575], [10.745, 1.066, 23.109], [1.145, 1.166, 19.306], [6.934, 8.069, 24.637], [6.607, 2.814, 22.819], [5.184, 8.114, 20.985], [2.635, 1.08, 20.844], [9.949, 0.206, 18.67], [6.599, 1.356, 19.006], [4.084, 6.317, 22.621], [4.345, 0.055, 12.704], [6.61, 6.317, 22.822], [5.493, 1.065, 23.109], [1.684, 4.568, 24.634], [7.96, 4.618, 20.797], [9.333, 9.816, 22.626], [8.081, 9.816, 24.209], [10.743, 4.566, 23.11], [9.376, 8.066, 24.582], [6.457, 4.696, 19.444], [1.684, 8.063, 24.635], [3.762, 6.296, 20.53], [1.195, 7.937, 19.175], [7.186, 9.756, 18.784], [5.18, 6.289, 19.064], [1.1, 7.846, 17.174], [10.51, 4.573, 20.976], [9.332, 6.316, 22.626], [1.36, 6.315, 22.815], [6.933, 4.565, 24.634], [3.903, 3.568, 16.528], [10.468, 1.041, 20.983], [5.496, 4.565, 23.105], [6.931, 1.065, 24.635], [4.078, 2.811, 22.622], [4.124, 1.067, 24.585], [5.231, 4.599, 21.025], [9.329, 2.819, 22.625], [2.656, 8.026, 20.765], [6.612, 9.817, 22.816], [10.445, 9.304, 12.009], [10.645, 6.895, 14.979], [8.3, 3.044, 16.684], [1.947, 7.787, 15.342], [11.052, 1.572, 13.678], [9.877, 6.7, 16.939], [4.613, 9.757, 17.065], [2.738, 4.487, 20.758], [5.32, 2.977, 19.082], [10.426, 2.896, 19.014], [0.924, 9.529, 14.594], [1.177, 1.126, 16.393], [2.61, 4.452, 15.927], [7.813, 1.266, 17.267], [6.943, 3.344, 15.767], [8.718, 9.747, 17.343], [8.901, 4.669, 16.953], [5.037, 0.893, 17.376], [10.799, 0.622, 15.02], [4.596, 8.984, 18.677], [7.651, 6.36, 18.976], [9.397, 8.288, 14.347], [3.078, 9.623, 16.388], [9.163, -0.061, 15.287], [10.417, 6.068, 18.938], [9.527, 2.448, 15.652], [2.4, 6.263, 19.016], [5.758, 9.006, 16.099]]}, "run_times": ["melt and quench of 2 cells with the learned potential PET-MAD, 64 runs (172 atoms): 2,296 to 7,483 s each on 4 vCPUs (AMD EPYC, Intel Xeon).", "r²SCAN relaxation, 128 runs (172 atoms): 174 to 1,281 s each on 16 vCPUs (AMD EPYC, Intel Xeon).", "HSE06 single point, 4 runs (172 atoms): 741 to 2,002 s each on 16 vCPUs (AMD EPYC, Intel Xeon)."]}